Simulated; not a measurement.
{"subject": "Diffusion of one Au adatom on Os(0001)", "series": ["Adatoms on Os(0001), in which the adatom changes", "Au adatoms on metals' close-packed faces, in which the substrate's metal changes"], "substrate": "The cell has Os₆₄ and one adatom, in 10.92 × 10.92 Å at 60°, and is 22.0 Å high. It was cut from the hcp crystal (a = 2.731 Å in r²SCAN+rVV10, and r²SCAN+rVV10's c/a of 1.578), with close-packed rows along x, and its lowest 32 atoms are held. The clean slab was relaxed in each semilocal method, also from one random shake, which found nothing lower by over 0.02 eV. No other reconstruction was tried, whatever the real face does.", "method": {"r²SCAN+rVV10": "Plane-wave PAW in the DFT code, with a cutoff of 570 eV (the middle of a smooth one), 3 × 3 k-points centred on Γ, Gaussian smearing of 0.15 eV extrapolated to zero, and a dipole correction. Sites and saddles were run without spin, unless a test of each found a lower magnetic state. Each site and saddle is converged to 0.03 eV/Å on DFT's own forces, and each saddle's DFT curvature along its path is negative or nearly zero, unless a doubt says otherwise. Forces had an SCF tolerance of 1e-6 eV an atom, which is looser than the default. Each energy had the default, and the program's search for lower electronic states.", "PBEsol": "Converged in the same way at its own lattice constant (-0.1%), with a cutoff of 420 eV. Its points began at r²SCAN+rVV10's, and it had no search of its own for other sites or paths.", "RPBE": "Converged in the same way at its own lattice constant (+1.2%), with a cutoff of 420 eV. Its points began at r²SCAN+rVV10's, and it had no search of its own for other sites or paths.", "search": "The learned potential PET-MAD-S v1.6.0 and then PET-OMAD-S v1.0.0, corrected to this case's 14 r²SCAN+rVV10 points, proposed the structures. From 6 unlike places it found 2 sites and traced 1 path between sites, and 5 exchanges with one surface atom, of which DFT followed the lowest if it came within about 0.6 eV of the hops. Every energy here is DFT's, but which sites a saddle joins, and the stability of each point in other directions, rest on that corrected potential. An exchange that DFT didn't follow can still end far below the adatom's lowest site.", "left_out": "The energies have no zero-point or thermal part, and no spin–orbit coupling. The cell is neutral, and the surface has no defects but those named."}, "known_errors": ["Against 87 measured barriers on flat faces, mostly of metals, r²SCAN+rVV10's median error is 26% (0.08 eV), more often too high than too low, which misses our mark of 20%. Between cases that share an adatom or a substrate and differ by over 0.1 eV, it has the right order in 169 of 186 pairs, with a mean error of 47% of the mean difference. The measurements have errors too, and those of different laboratories sometimes differ severalfold. On the 67 that all three have, the median errors are 25% in r²SCAN+rVV10, 26% in PBEsol and 19% in RPBE.", "Against 26 measured adsorption energies of metal atoms, nearly all on metals, r²SCAN+rVV10's median error is 26% (0.53 eV; always guessing the measured median gives 15%), and it binds too strongly in 21. That misses our mark of 10%.", "A harder search from other starts, begun on another potential, was made for 24 random cases of this sort. It changed none of 31 barriers by over 0.03 eV, and 2 more had a value in only one of the searches. Rearranged structures are only met by chance, and it met one over 0.1 eV below the usual search's lowest in 1 of those cases. In one its lowest site was 1.6 eV (20%) higher.", "In 15 random cases on flat metals, two more layers with a finer k-mesh and more vacuum changed barriers by a mean of 0.01 eV (2% of their mean size) and at most 0.03 eV, and adsorption energies by a mean of 0.04 eV (1% or less of their mean size) and at most 0.14 eV. In 1 case the larger cell gave no barrier. In one more the two cells' lowest sites were unlike structures, 2.8 eV apart.", "In 11 random cases on flat metals, a wider cell changed barriers by a mean of 0.01 eV (3% of their mean size) and at most 0.07 eV, and adsorption energies by a mean of 0.04 eV (1% of their mean size) and at most 0.11 eV. In one more the two cells' lowest sites were unlike structures, 1.1 eV apart."], "meanings": "An adsorption energy is from the clean slab and the free atom, and is negative where the atom binds. A barrier for hopping is the highest saddle on the lowest route that was found from the adatom's lowest site to a copy of it, less that site's energy. A structure counts as rearranged, and not as a site, if an atom of the slab has left its place, or if the adatom lies over 2 Å below where it would touch the slab from above (by covalent radii).", "energies_eV": {"barrier for hopping, in the easiest direction": {"r²SCAN+rVV10": 0.131, "PBEsol": 0.138, "RPBE": 0.104}, "adsorption energy": {"r²SCAN+rVV10": -3.784, "PBEsol": -3.721, "RPBE": -2.776}}, "agreement_between_methods": ["The barrier for hopping spans 0.034 eV among these 3 methods, or 27% of their mean size.", "The adsorption energy spans 1.008 eV among these 3 methods, or 29% of their mean size.", "They agree on the sign of each energy that more than one of them gives."], "rates_per_second": {"about": "At 25, 100, 250 and 400 °C, for crossing one copy of that saddle from the site that its barrier counts from, by transition-state theory with no tunnelling or recrossing. Every method takes r²SCAN+rVV10's prefactors, which treat the adatom alone, on a held slab, as a quantum harmonic oscillator. The prefactors haven't been checked against measurements, and an error of 0.1 eV in a barrier changes a rate 49-fold at 25 °C and 5.6-fold at 400 °C.", "hopping, in the easiest direction": {"prefactor": "1.1e12, 1.1e12, 1.1e12, 1.1e12 (from vibrations of 1.5, 1.5 and 3.8 THz at the site, and 1.9 and 3.8 THz across the saddle)", "note": "The barrier is under 3 kT from 250 °C in r²SCAN+rVV10 and RPBE, and from 400 °C in PBEsol. The motion is then no longer by separate hops, and the rate is only a scale.", "r²SCAN+rVV10": "6.7e9, 1.9e10, 6.0e10, 1.2e11", "PBEsol": "5.1e9, 1.5e10, 5.2e10, 1.0e11", "RPBE": "1.9e10, 4.3e10, 1.1e11, 1.8e11", "fastest_over_slowest": "3.8, 2.9, 2.1, 1.8"}}, "routes_in_r²SCAN+rVV10": {"barrier for hopping, in the easiest direction": "Routes of this height span the whole plane. On the corrected potential one of them has 2 moves, of 1.5 and 1.6 Å, and advances by (-2.7, 0.0) Å."}, "sites_and_saddles_in_r²SCAN+rVV10": {"lowest site": {"place": "an hcp hollow (above an atom of the second layer)", "nearest_neighbours_A": "3 Os at 2.69", "height_over_the_clean_slab's_outermost_atom_A": 2.17, "most_displaced_atom_of_the_slab": "Os, by 0.03 Å", "adatom's_Bader_charge_e": -0.19, "adatom's_Hirshfeld_moment_muB": 0.0, "change_in_the_work_function_eV": -0.42, "atoms_around_the_adatom_A": "Au 0.00 0.00 0.00; Os -1.39 -0.80 -2.16; Os 0.00 1.61 -2.16; Os 1.39 -0.80 -2.16; Os -2.75 1.59 -2.17; Os 0.00 -3.17 -2.17; Os 2.75 1.59 -2.17"}, "saddle of the hop": {"energy_over_the_lowest_site_eV": 0.131, "place": "a bridge", "nearest_neighbours_A": "2 Os at 2.62", "height_over_the_clean_slab's_outermost_atom_A": 2.21, "most_displaced_atom_of_the_slab": "Os, by 0.04 Å", "adatom's_Bader_charge_e": -0.19, "adatom's_Hirshfeld_moment_muB": 0.0, "change_in_the_work_function_eV": -0.42, "adatom's_rough_share_of_the_motion_along_the_path": 0.99, "atoms_around_the_adatom_A": "Au 0.00 0.00 0.00; Os 0.70 1.21 -2.22; Os -0.70 -1.21 -2.22; Os -2.05 1.18 -2.20; Os 2.05 -1.19 -2.20; Os -3.42 -1.19 -2.22; Os -0.68 3.56 -2.22; Os 0.69 -3.57 -2.22; Os 3.43 1.18 -2.22"}, "other site 1": {"energy_over_the_lowest_site_eV": 0.005, "place": "an fcc hollow (above no atom of the second layer)", "nearest_neighbours_A": "3 Os at 2.70", "height_over_the_clean_slab's_outermost_atom_A": 2.19, "most_displaced_atom_of_the_slab": "Os, by 0.03 Å", "adatom's_Bader_charge_e": -0.19, "adatom's_Hirshfeld_moment_muB": 0.0, "change_in_the_work_function_eV": -0.43, "atoms_around_the_adatom_A": "Au 0.00 0.00 0.00; Os 1.38 0.80 -2.18; Os -1.39 0.80 -2.18; Os 0.00 -1.60 -2.18; Os 0.00 3.17 -2.19; Os 2.74 -1.59 -2.19; Os -2.75 -1.59 -2.19"}}, "clean_surface": {"work_function_eV": {"r²SCAN+rVV10": 5.48, "PBEsol": 5.47, "RPBE": 5.2}, "top_layer's_d_band_centre_from_the_Fermi_level_eV": {"r²SCAN+rVV10": {"Os": -1.7}}}, "free_atom": {"moment_muB": {"r²SCAN+rVV10": 1.0, "PBEsol": 1.0, "RPBE": 1.0}}, "run_times": ["r²SCAN+rVV10 relaxation of a bulk metal in the DFT code (2 atoms): 18 s on 8 vCPUs (AMD EPYC).", "r²SCAN+rVV10 relaxation of a clean slab (64 atoms): 483 s on 16 vCPUs (AMD EPYC).", "search for sites and paths on the learned potential PET-MAD-S v1.6.0 (65 atoms): 163 s on 8 vCPUs (AMD EPYC).", "r²SCAN+rVV10 single points that steer the search in the DFT code, 2 runs (65 atoms): 10 to 19 s each on one H100.", "search for sites and paths on the learned potential PET-OMAD-S v1.0.0, corrected to the DFT points so far, 2 runs (65 atoms): 76 to 195 s each on 8 vCPUs (AMD EPYC, Intel Xeon).", "r²SCAN+rVV10 points that settle a minimum, and its search for lower states, in the DFT code, 2 runs (65 atoms): 46 s each on one H100.", "r²SCAN+rVV10 points that settle a saddle, and its search for lower states, in the DFT code (65 atoms): 47 s on one H100.", "r²SCAN+rVV10 single point of a clean slab, with the search for lower states, in the DFT code (64 atoms): 1,715 s on 16 vCPUs (Intel Xeon).", "r²SCAN+rVV10 states of a free atom in the DFT code (1 atoms): 41 s on 8 vCPUs (AMD EPYC).", "r²SCAN+rVV10 single points for the adatom's vibrations in the DFT code, 2 runs (65 atoms): 28 to 29 s each on one H100.", "PBEsol relaxation of a bulk metal in the DFT code (2 atoms): 9 s on 8 vCPUs (AMD EPYC).", "PBEsol relaxation of a clean slab, 2 runs (64 atoms): 23 to 319 s each on 16 vCPUs (AMD EPYC).", "PBEsol single point of a clean slab, with the search for lower states, in the DFT code (64 atoms): 318 s on 16 vCPUs (AMD EPYC).", "PBEsol states of a free atom in the DFT code (1 atoms): 10 s on 8 vCPUs (AMD EPYC).", "PBEsol points that settle a minimum, and its search for lower states, in the DFT code, 2 runs (65 atoms): 27 to 35 s each on one H100.", "PBEsol points that settle a saddle, and its search for lower states, in the DFT code (65 atoms): 34 s on one H100.", "RPBE relaxation of a bulk metal in the DFT code (2 atoms): 9 s on 8 vCPUs (AMD EPYC).", "RPBE relaxation of a clean slab, 2 runs (64 atoms): 32 to 323 s each on 16 vCPUs (AMD EPYC).", "RPBE single point of a clean slab, with the search for lower states, in the DFT code (64 atoms): 361 s on 16 vCPUs (AMD EPYC).", "RPBE states of a free atom in the DFT code (1 atoms): 9 s on 8 vCPUs (AMD EPYC).", "RPBE points that settle a minimum, and its search for lower states, in the DFT code, 2 runs (65 atoms): 29 to 36 s each on one H100.", "RPBE points that settle a saddle, and its search for lower states, in the DFT code (65 atoms): 30 s on one H100."]}